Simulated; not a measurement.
{"material": "amorphous Si₀.₆Hf₀.₄O₂ on monolayer WS₂", "family": "amorphous insulators on monolayer channels", "design": {"channel": "WS2", "host": "Si", "guest": "Hf", "share": 0.4, "nitrogen": 0}, "what": "one periodic stack of amorphous Si₀.₆Hf₀.₄O₂ and monolayer WS₂, with two interfaces", "formula": "Hf16W12H8O84S24Si24", "method": "A stack is periodic, with one perfect trigonal prismatic sheet of 12 formula units between the two faces of a film of the insulator. The film was melted and quenched alone by the learned potential PET-MAD, with every mass set to 25 u, and four hydrogens on each face, which extra anions balance (two H₂O in an oxide). Restraints kept it within 21 Å, the anions apart, and each hydrogen on an anion near its face. That potential, with D3's dispersion, laid the sheet on the film and set the stack's height. Then r²SCAN+rVV10 relaxed its atoms for up to about eight steps at Γ, and r²SCAN at one other k-point lined up the sheet and the film's middle by the potentials at their atoms. The insulator's edges are medians over 6 cells of the glass alone, which PET-MAD quenched and r²SCAN relaxed. They are from PBE0 with 1/ε∞ of exact exchange, in one snapshot of PET-MAD's zero-point and 300 K vibrations. The sheet is cut from the 2H crystal, as r²SCAN+rVV10 relaxes that. Its edges are the free sheet's in HSE06, each moved as spin–orbit coupling moves r²SCAN's. The code is our DFT code, but for the crystal, the spin–orbit shifts and the glass's ε∞, which are VASP's.", "check_against_measurements": {"summary": "This method failed its check, against 20 barriers for holes by photoemission on MoS₂ and WS₂ of one or more layers. A change of insulator was 1.31 eV off (root mean square), where 0.5 was allowed and predicting no change gives 1.28. The values were 1.0 eV off, and the worst, one each of TiO₂ and ZnO, 2.5 eV. Three changes of channel on silica were 0.95 eV off, against 0.57. Six conduction edges by internal photoemission were from 0.4 eV too low to 1.4 eV too high. These figures are from before hydrogen was tethered to the anions in the melt. The channel's gap, which the barrier for electrons subtracts, is unchecked, as are the density, the permittivity and the bonds.", "properties": {}}, "caveats": ["The barriers rest on the dipoles of the film's faces, which the potential and the assumed amount of hydrogen set, and the standard errors leave that out. The potential feels no long-range field, and nothing keeps a film unpolarised. So a stack's barriers are for the film's middle, between faces whose own can differ by 2 eV. An insulator that is grown on a sheet may meet it quite differently, and its screening of the sheet's gap isn't included.", "A stack has a gap if r²SCAN gives it over 0.3 eV at its one k-point. The others are averaged in, and the mean is unsound if they are the majority.", "By our own rule, a cell is partly crystallised if its cations' strongest Bragg peak is over half a perfect crystal's. Glassy ones have 0.15 to 0.4 of it, and some lie between.", "The hybrid's gaps of these glasses can miss those of real films by about 2 eV either way. Silica's is 9.9 eV against a measured 8.9 (Afanas'ev and Stesmans, 2000).", "The quick quench leaves defects in some films, such as molecules of water, or silicon with under four anions."], "against_photoemission": "This very pair wasn't compared. In the check's SiO₂ on monolayer WS₂, the barrier for holes is 0.97 eV above one group's measured value. In the check's SiO₂ on multilayer WS₂, the insulator's conduction edge over the channel's valence edge is 0.59 eV above one group's measured value, and the barrier for holes is 0.85 eV above one group's measured value. This design may miss by another amount.", "this_stack": {"electron_barrier_ev": 1.792, "hole_barrier_ev": 4.099, "r2scan_gap_at_one_k_point_ev": 2.488}, "mean_of_all_stacks": {"electron_barrier_ev": 1.982, "hole_barrier_ev": 3.908, "percent_with_a_gap": 100.0}, "partly_crystallised": false, "strongest_bragg_peak_of_the_cations": 0.219, "closest_pair_across_without_hydrogen": {"atoms": "S–O", "angstrom": 2.91}, "hydrogens_on_no_anion": 0, "oxygens_with_two_or_more_hydrogens": 1, "silicons_with_under_four_anions": 0, "quench_ps": 13.8, "structure_from_learned_potential": {"lattice_angstrom": [[10.97, 0.0, 0.0], [-5.485, 9.5, 0.0], [0.0, 0.0, 27.066]], "sites_fractional": [["W", 0.1671, 0.6744, 0.0575], ["S", 0.8336, 0.3404, 0.9999], ["S", 0.8345, 0.3426, 0.1152], ["W", 0.3336, 0.0084, 0.0585], ["S", 0.0008, 0.6748, 0.9995], ["S", 0.9988, 0.674, 0.1136], ["W", 0.1665, 0.1741, 0.0578], ["S", 0.8331, 0.8414, 0.0001], ["S", 0.8342, 0.8408, 0.1156], ["W", 0.3336, 0.5075, 0.0575], ["S", 0.9999, 0.174, 0.0002], ["S", 0.0006, 0.1752, 0.1157], ["W", 0.5002, 0.8416, 0.0586], ["S", 0.1672, 0.5081, 0.9999], ["S", 0.1677, 0.5077, 0.1148], ["W", 0.5003, 0.3406, 0.0579], ["S", 0.168, 0.0081, 0.0], ["S", 0.166, 0.0078, 0.1154], ["W", 0.6668, 0.6746, 0.0579], ["S", 0.3338, 0.3408, 0.0001], ["S", 0.3337, 0.3414, 0.1154], ["W", 0.8334, 0.0078, 0.0582], ["S", 0.5002, 0.6755, 0.0005], ["S", 0.4994, 0.6737, 0.1157], ["W", 0.667, 0.1741, 0.0581], ["S", 0.3339, 0.8431, 0.0013], ["S", 0.332, 0.8404, 0.1162], ["W", 0.833, 0.5072, 0.057], ["S", 0.5, 0.1738, 0.0005], ["S", 0.5009, 0.175, 0.1158], ["W", 0.0002, 0.8418, 0.0572], ["S", 0.6662, 0.5076, 0.0], ["S", 0.6675, 0.5077, 0.1153], ["W", 0.0004, 0.3408, 0.0577], ["S", 0.6661, 0.0071, 0.0006], ["S", 0.667, 0.0081, 0.1163], ["Si", 0.0165, 0.6729, 0.3463], ["O", 0.8314, 0.7333, 0.7087], ["O", 0.4014, 0.6342, 0.5765], ["Si", 0.9384, 0.7785, 0.4323], ["O", 0.4831, 0.5143, 0.45], ["O", 0.2461, 0.7733, 0.2595], ["O", 0.7367, 0.1028, 0.5651], ["O", 0.1369, 0.8589, 0.3387], ["Si", 0.5775, 0.3482, 0.7342], ["Si", 0.9371, 0.5142, 0.6278], ["O", 0.6381, 0.1738, 0.4046], ["Si", 0.1425, 0.0478, 0.6123], ["O", 0.3843, 0.0506, 0.3092], ["O", 0.5142, 0.8391, 0.7519], ["O", 0.3996, 0.5396, 0.2702], ["Si", 0.5256, 0.6819, 0.2957], ["O", 0.6106, 0.7208, 0.5149], ["Si", 0.7892, 0.2836, 0.7052], ["O", 0.4968, 0.2059, 0.5767], ["O", 0.3963, 0.4259, 0.643], ["O", 0.0857, 0.7992, 0.4512], ["Hf", 0.2662, 0.7048, 0.6096], ["Si", 0.2881, 0.4404, 0.6842], ["Si", 0.6883, 0.6649, 0.741], ["O", 0.6505, 0.6283, 0.6024], ["O", 0.1921, 0.6921, 0.5385], ["O", 0.1548, 0.4018, 0.5199], ["Si", 0.6331, 0.8688, 0.7933], ["O", 0.1144, 0.5664, 0.4498], ["Si", 0.571, 0.6983, 0.5725], ["Hf", 0.7976, 0.8174, 0.6482], ["Si", 0.8678, 0.0701, 0.7304], ["Hf", 0.6771, 0.9814, 0.2777], ["O", 0.3438, 0.5737, 0.7215], ["O", 0.8931, 0.4346, 0.6801], ["O", 0.7964, 0.501, 0.6019], ["O", 0.6463, 0.4073, 0.3644], ["O", 0.0436, 0.1055, 0.3289], ["Si", 0.4225, 0.3699, 0.4868], ["O", 0.9428, 0.2864, 0.3393], ["O", 0.8974, 0.7075, 0.3734], ["Hf", 0.586, 0.408, 0.607], ["O", 0.695, 0.3026, 0.7478], ["O", 0.3717, 0.971, 0.8563], ["O", 0.0965, 0.8616, 0.8509], ["O", 0.0825, 0.6674, 0.6354], ["O", 0.4455, 0.4209, 0.5446], ["O", 0.0616, 0.29, 0.43], ["O", 0.9666, 0.1379, 0.5101], ["O", 0.4211, 0.2444, 0.7514], ["O", 0.93, 0.4984, 0.3703], ["Hf", 0.752, 0.3076, 0.3549], ["Si", 0.5087, 0.1225, 0.2663], ["Hf", 0.2695, 0.3997, 0.5841], ["Hf", 0.6222, 0.0062, 0.6239], ["O", 0.2073, 0.3004, 0.7138], ["O", 0.3225, 0.2754, 0.3031], ["O", 0.9905, 0.442, 0.587], ["O", 0.8922, 0.2275, 0.7242], ["O", 0.1665, 0.6607, 0.3557], ["O", 0.3845, 0.999, 0.501], ["Hf", 0.3299, 0.8486, 0.3372], ["O", 0.9758, 0.6318, 0.2879], ["O", 0.7233, 0.033, 0.4692], ["O", 0.7311, 0.9996, 0.348], ["O", 0.6292, 0.5055, 0.7571], ["O", 0.2057, 0.1747, 0.8178], ["Si", 0.9933, 0.2033, 0.2994], ["Hf", 0.0225, 0.4797, 0.5167], ["Si", 0.4675, 0.7288, 0.7079], ["O", 0.4664, 0.7843, 0.319], ["O", 0.5538, 0.8658, 0.8439], ["O", 0.9368, 0.925, 0.4263], ["Hf", 0.0938, 0.4517, 0.3853], ["Hf", 0.2137, 0.0818, 0.3368], ["Si", 0.2338, 0.8908, 0.817], ["O", 0.2233, 0.0022, 0.5713], ["O", 0.4364, 0.7999, 0.6607], ["O", 0.8571, 0.3022, 0.4966], ["O", 0.4789, 0.2243, 0.2321], ["O", 0.6406, 0.7938, 0.2569], ["Hf", 0.4561, 0.118, 0.4357], ["O", 0.2531, 0.26, 0.4816], ["O", 0.5975, 0.6967, 0.6971], ["O", 0.3068, 0.1297, 0.3991], ["O", 0.7705, 0.0149, 0.7806], ["O", 0.7761, 0.9796, 0.6794], ["O", 0.6799, 0.1681, 0.6656], ["O", 0.5905, 0.368, 0.6746], ["O", 0.2556, 0.4529, 0.3525], ["O", 0.0508, 0.5618, 0.2054], ["Hf", 0.2535, 0.7761, 0.4686], ["O", 0.2169, 0.067, 0.6648], ["O", 0.7954, 0.6506, 0.4552], ["O", 0.8718, 0.1163, 0.259], ["O", 0.2641, 0.7555, 0.814], ["O", 0.4194, 0.9345, 0.5913], ["O", 0.977, 0.926, 0.6149], ["Si", 0.1058, 0.2616, 0.483], ["Si", 0.3852, 0.0461, 0.5604], ["O", 0.066, 0.8155, 0.2125], ["O", 0.3692, 0.908, 0.408], ["Si", 0.816, 0.1424, 0.5127], ["O", 0.6348, 0.7634, 0.4203], ["O", 0.2101, 0.4886, 0.6403], ["Hf", 0.2113, 0.1214, 0.734], ["O", 0.16, 0.1977, 0.5933], ["O", 0.6012, 0.6342, 0.336], ["Hf", 0.668, 0.5759, 0.3936], ["O", 0.6588, 0.849, 0.6004], ["O", 0.6636, 0.1984, 0.2932], ["O", 0.2253, 0.9589, 0.7666], ["O", 0.1299, 0.3308, 0.2704], ["O", 0.3499, 0.7351, 0.9049], ["O", 0.5117, 0.2992, 0.4711], ["O", 0.3944, 0.7082, 0.4642], ["O", 0.5154, 0.9915, 0.2412], ["Si", 0.0785, 0.6923, 0.2407], ["Si", 0.5224, 0.6816, 0.4644], ["Si", 0.3925, 0.831, 0.8551], ["O", 0.6777, 0.7469, 0.7897], ["Si", 0.2824, 0.3995, 0.2995], ["O", 0.9976, 0.0451, 0.7361], ["Hf", 0.7818, 0.964, 0.413], ["H", 0.0642, 0.4886, 0.2196], ["H", 0.9752, 0.7971, 0.2011], ["H", 0.4307, 0.2653, 0.2501], ["H", 0.3226, 0.8288, 0.2364], ["H", 0.0114, 0.8288, 0.8321], ["H", 0.3049, 0.2186, 0.8256], ["H", 0.1585, 0.0909, 0.8382], ["H", 0.4242, 0.7259, 0.9201]]}, "structure_after_r2scan": {"lattice_angstrom": [[10.97, 0.0, 0.0], [-5.485, 9.5, 0.0], [0.0, 0.0, 27.066]], "sites_fractional": [["W", 0.1819, 0.7187, 0.0549], ["S", 0.8482, 0.3846, 0.9969], ["S", 0.8477, 0.3849, 0.1127], ["W", 0.3484, 0.0526, 0.0557], ["S", 0.0156, 0.7189, 0.9965], ["S", 0.0143, 0.7197, 0.1115], ["W", 0.1819, 0.2188, 0.0552], ["S", 0.848, 0.8857, 0.9969], ["S", 0.8492, 0.8854, 0.1131], ["W", 0.3485, 0.5515, 0.055], ["S", 0.015, 0.2183, 0.9972], ["S", 0.0151, 0.2188, 0.1132], ["W", 0.5147, 0.8856, 0.0556], ["S", 0.1815, 0.5514, 0.9971], ["S", 0.183, 0.5518, 0.1126], ["W", 0.5153, 0.3853, 0.0552], ["S", 0.183, 0.0531, 0.997], ["S", 0.1809, 0.052, 0.1132], ["W", 0.6825, 0.7186, 0.0552], ["S", 0.3486, 0.385, 0.9971], ["S", 0.3486, 0.3853, 0.1133], ["W", 0.8483, 0.0519, 0.0552], ["S", 0.516, 0.7193, 0.9978], ["S", 0.5153, 0.7182, 0.1132], ["W", 0.6814, 0.2181, 0.055], ["S", 0.3486, 0.8874, 0.9979], ["S", 0.3473, 0.8849, 0.1137], ["W", 0.8482, 0.5518, 0.0546], ["S", 0.5147, 0.2184, 0.9972], ["S", 0.5159, 0.2191, 0.1131], ["W", 0.0153, 0.8862, 0.0544], ["S", 0.6814, 0.5518, 0.997], ["S", 0.6825, 0.5519, 0.1131], ["W", 0.0151, 0.3851, 0.0551], ["S", 0.6811, 0.0511, 0.9973], ["S", 0.6819, 0.0522, 0.1134], ["Si", 0.0128, 0.6581, 0.3481], ["O", 0.8282, 0.7226, 0.7097], ["O", 0.3999, 0.6238, 0.577], ["Si", 0.9346, 0.7625, 0.4342], ["O", 0.4809, 0.5021, 0.451], ["O", 0.236, 0.7577, 0.2606], ["O", 0.7305, 0.0893, 0.5658], ["O", 0.1321, 0.843, 0.3408], ["Si", 0.5746, 0.3376, 0.7345], ["Si", 0.9349, 0.5026, 0.6283], ["O", 0.6352, 0.1614, 0.406], ["Si", 0.1398, 0.0368, 0.6125], ["O", 0.3777, 0.0348, 0.3108], ["O", 0.5125, 0.8301, 0.7518], ["O", 0.3944, 0.5218, 0.2715], ["Si", 0.5197, 0.6638, 0.2972], ["O", 0.611, 0.7087, 0.5158], ["Si", 0.7859, 0.2731, 0.7055], ["O", 0.4924, 0.1939, 0.577], ["O", 0.3939, 0.4158, 0.6436], ["O", 0.0819, 0.7811, 0.4522], ["Hf", 0.2644, 0.6953, 0.6101], ["Si", 0.2854, 0.4297, 0.6848], ["Si", 0.6851, 0.6537, 0.742], ["O", 0.6483, 0.6166, 0.6034], ["O", 0.1905, 0.6799, 0.539], ["O", 0.149, 0.3881, 0.5211], ["Si", 0.6302, 0.8594, 0.7938], ["O", 0.1145, 0.5516, 0.451], ["Si", 0.5695, 0.6872, 0.5733], ["Hf", 0.7951, 0.8069, 0.6492], ["Si", 0.8644, 0.0593, 0.7301], ["Hf", 0.6714, 0.9636, 0.2792], ["O", 0.3408, 0.563, 0.7223], ["O", 0.8899, 0.4247, 0.6808], ["O", 0.7945, 0.4881, 0.6012], ["O", 0.6432, 0.393, 0.3652], ["O", 0.0367, 0.0895, 0.3323], ["Si", 0.4192, 0.3573, 0.4875], ["O", 0.938, 0.2717, 0.3406], ["O", 0.8926, 0.692, 0.3751], ["Hf", 0.5841, 0.3968, 0.6073], ["O", 0.6914, 0.291, 0.7482], ["O", 0.3716, 0.9697, 0.8519], ["O", 0.0968, 0.8601, 0.8487], ["O", 0.0796, 0.6566, 0.6354], ["O", 0.4422, 0.4096, 0.5452], ["O", 0.0538, 0.273, 0.4313], ["O", 0.9625, 0.1234, 0.512], ["O", 0.4173, 0.2332, 0.7505], ["O", 0.9259, 0.4838, 0.3725], ["Hf", 0.7478, 0.2928, 0.3557], ["Si", 0.5018, 0.105, 0.2678], ["Hf", 0.2662, 0.3887, 0.5846], ["Hf", 0.6185, 0.9937, 0.6251], ["O", 0.2037, 0.289, 0.714], ["O", 0.3175, 0.2584, 0.3053], ["O", 0.9894, 0.4295, 0.5881], ["O", 0.8892, 0.2168, 0.7243], ["O", 0.1631, 0.6462, 0.3576], ["O", 0.3819, 0.9864, 0.502], ["Hf", 0.3255, 0.8327, 0.3377], ["O", 0.9712, 0.6165, 0.2899], ["O", 0.7208, 0.0194, 0.47], ["O", 0.7236, 0.9834, 0.3496], ["O", 0.6256, 0.4941, 0.7579], ["O", 0.1927, 0.1513, 0.8186], ["Si", 0.988, 0.1865, 0.3013], ["Hf", 0.0187, 0.4688, 0.5177], ["Si", 0.4649, 0.7176, 0.7085], ["O", 0.4594, 0.765, 0.3203], ["O", 0.5513, 0.8596, 0.8439], ["O", 0.935, 0.9099, 0.428], ["Hf", 0.0895, 0.4366, 0.3865], ["Hf", 0.2078, 0.0651, 0.3384], ["Si", 0.2312, 0.882, 0.8145], ["O", 0.2186, 0.9896, 0.5713], ["O", 0.435, 0.7881, 0.6609], ["O", 0.8556, 0.2893, 0.4979], ["O", 0.4716, 0.2044, 0.2326], ["O", 0.637, 0.7765, 0.2593], ["Hf", 0.4518, 0.1027, 0.4365], ["O", 0.2496, 0.2489, 0.4822], ["O", 0.5943, 0.6848, 0.6979], ["O", 0.3009, 0.1129, 0.4006], ["O", 0.769, 0.004, 0.7806], ["O", 0.7699, 0.9681, 0.6797], ["O", 0.6772, 0.1584, 0.6655], ["O", 0.5911, 0.3604, 0.6749], ["O", 0.2503, 0.4365, 0.354], ["O", 0.0297, 0.5762, 0.1999], ["Hf", 0.2526, 0.7616, 0.4688], ["O", 0.2172, 0.0574, 0.6644], ["O", 0.7921, 0.634, 0.4572], ["O", 0.8662, 0.0987, 0.2612], ["O", 0.2624, 0.7475, 0.8139], ["O", 0.415, 0.923, 0.5925], ["O", 0.974, 0.916, 0.6157], ["Si", 0.1007, 0.2476, 0.4844], ["Si", 0.3811, 0.0337, 0.5611], ["O", 0.0635, 0.8298, 0.2237], ["O", 0.3664, 0.8937, 0.4087], ["Si", 0.8121, 0.1285, 0.5137], ["O", 0.6369, 0.7531, 0.4213], ["O", 0.2082, 0.4786, 0.6407], ["Hf", 0.208, 0.1091, 0.7338], ["O", 0.1579, 0.1867, 0.5932], ["O", 0.5931, 0.6155, 0.3382], ["Hf", 0.6656, 0.561, 0.3947], ["O", 0.6569, 0.8378, 0.6011], ["O", 0.6563, 0.1822, 0.2948], ["O", 0.2204, 0.9436, 0.7629], ["O", 0.1249, 0.3116, 0.2723], ["O", 0.3483, 0.7424, 0.9061], ["O", 0.5072, 0.2854, 0.4713], ["O", 0.3953, 0.6966, 0.4656], ["O", 0.5072, 0.972, 0.2441], ["Si", 0.0688, 0.6927, 0.2424], ["Si", 0.5239, 0.6706, 0.4651], ["Si", 0.391, 0.8292, 0.8546], ["O", 0.672, 0.7354, 0.7903], ["Si", 0.2771, 0.3821, 0.301], ["O", 0.9935, 0.0326, 0.7339], ["Hf", 0.7839, 0.9541, 0.4138], ["H", 0.0266, 0.4894, 0.2085], ["H", 0.9862, 0.8197, 0.2039], ["H", 0.4248, 0.2481, 0.2496], ["H", 0.3127, 0.8099, 0.2371], ["H", 0.0072, 0.8079, 0.8325], ["H", 0.2895, 0.2043, 0.8298], ["H", 0.1479, 0.0664, 0.839], ["H", 0.4211, 0.7308, 0.9214]]}, "definitions": "The barrier for holes is the channel's valence edge less the insulator's, and that for electrons is the insulator's conduction edge less the channel's. By our own rule, the glass's valence edge passes over one filled level for every 20 anions, which in oxides usually puts it 0.2 to 0.7 eV under the highest, and with nitrogen can put it further. Its conduction edge passes over up to as many empty levels that are spread over fewer than ten atoms.", "run_times": ["r²SCAN and HSE06 on the channel in our DFT code, 2 runs (3 to 12 atoms): 22 to 28 s each on 16 vCPUs (AMD EPYC, Intel Xeon).", "melt, quench and vibrations of the glass with PET-MAD, 6 runs (105 atoms): 2,410 to 2,754 s each on 4 vCPUs (AMD EPYC).", "r²SCAN relaxation of the glass in our DFT code, 6 runs (105 atoms): 123 to 707 s each on 16 vCPUs (AMD EPYC, Intel Xeon).", "levels of the glass in our DFT code, once with HSE06 and twice with dielectric-dependent PBE0, 6 runs (105 atoms): 325 to 522 s each on 16 vCPUs (AMD EPYC).", "melt and quench of the film with PET-MAD, 16 runs (132 atoms): 745 to 2,670 s each on 4 vCPUs (AMD EPYC, Intel Xeon).", "relaxation of the sheet on the film with PET-MAD and D3, 16 runs (168 atoms): 366 to 956 s each on 4 vCPUs (AMD EPYC, Intel Xeon).", "r²SCAN+rVV10 relaxation of the stack in our DFT code, 16 runs (168 atoms): 78 to 329 s each on 16 vCPUs (AMD EPYC, Intel Xeon)."]}